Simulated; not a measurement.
{"formula": "Rb3SeF", "space_group": "Pm-3m", "property": "Bader charges", "method": {"name": "r²SCAN+rVV10, with Bader's analysis of the density", "program": "our DFT code", "known_error": "In our tests on over 100 crystals, our DFT code's and VASP's mean charges of an element differed by 0.01 e in the median, and by about 0.3 e at most, in perchlorates, where our DFT code's match a calculation with all the electrons."}, "notes": ["A Bader charge is not an oxidation state: in a salt it's usually smaller, and in an alloy it also counts how the atoms share the space.", "Our own script averages the atoms' charges, and gives any maximum of the density on a bond between two like atoms of a non-metal or metalloid to those atoms.", "The remaining notes are on the crystal's structure and ground state.", "The gap in r²SCAN+rVV10 is typically 20 to 30% too narrow, by our tests."], "values": {"mean_charges_e": {"Rb": 0.81, "Se": -1.54, "F": -0.88}, "mean_basin_volumes_Å3": {"Rb": 27.4, "Se": 53.9, "F": 14.9}}, "structure": {"cell": {"a": 5.325}, "sites": [["Rb", "3c", 0, 0.5, 0.5], ["Se", "1a", 0, 0, 0], ["F", "1b", 0.5, 0.5, 0.5]], "relaxed_in": "r²SCAN+rVV10", "starting_structure": "a calculated one from the Alexandria database"}, "ground_state": {"method": "r²SCAN+rVV10", "program": "our DFT code", "energy_above_hull_meV_per_atom": 0, "magnetic_order": "none"}, "run_times": {"this_property": ["Our DFT code, r²SCAN+rVV10 single point with Bader charges (5 atoms, 256 k-points): 12 s on 4 vCPUs (Intel Xeon)."]}}